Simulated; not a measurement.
{"formula": "Fe2MnGa", "space_group": "P4/mmm", "property": "surface energy and work function", "of": {"face": "(1 0 0)", "terminations": ["FeGa, with FeMn at 1.79 Å beneath it as cut", "FeMn, with FeGa at 1.79 Å beneath it as cut"]}, "method": {"name": "r²SCAN on a slab", "program": "dft", "known_error": "In our r²SCAN tests on four faces of Fe and Ni, work functions were 0.25 to 1.0 eV too low, and Fe's mean surface energy matched measurement; other magnets' are untested."}, "notes": ["The slab was started in the crystal's magnetic order, and no other was tried at the face.", "The surface stress is rough: in our test on one face of a metal, it went from 0.8 to 1.9 N/m with the mesh and the thickness.", "The moments are sizes, for each element's outermost atoms, however deep those lie. Each is within a sphere whose radius is about 0.4 of its atom's shortest bond, so a change in that bond at the face changes the value by that alone.", "The cut breaks 14.2 Fe–Fe (2.54 Å), 14.2 Fe–Ga (2.66 Å), 14.2 Fe–Mn (2.66 Å) and 14.2 Mn–Ga (2.54 Å) bonds per nm², for the two new faces together.", "The slab's two sides differ, so its energy and stress are their means, and any pair of numbers is in the order of the terminations.", "The slab is bare and stoichiometric. A learned potential (PET-OMat) chose its cut and starting positions, from which r²SCAN relaxed it, with its middle held. A reconstruction may have been missed, and no other thickness was tried.", "The remaining notes are on the crystal's structure and ground state.", "r²SCAN puts the magnetic metals Cr, Fe and Co too low in energy beside many of their compounds, so one that has been made can seem unstable, most of all where that element is among its competing phases.", "r²SCAN can give a metal moments that are too large, or that the real one lacks, and can choose the wrong order."], "structure": {"cell": {"a": 3.588, "c": 3.919}, "sites": [["Fe", "2e", 0, 0.5, 0.5], ["Mn", "1a", 0, 0, 0], ["Ga", "1c", 0.5, 0.5, 0]], "relaxed_in": "r²SCAN", "starting_structure": "a calculated one from the Open Quantum Materials Database", "slab": {"atoms": 12, "thickness_A": 10.8, "surface_cell": {"a": 3.59, "b": 3.92, "gamma": 90.0}}}, "values": {"mean_surface_energy_J_per_m2": 1.98, "work_function_eV": [4.45, 3.92], "mean_tensile_surface_stress_averaged_over_directions_N_per_m": 1.4, "outer_atoms_move_out_from_slab_middle_A": [{"Fe": -0.14, "Ga": 0.02}, {"Fe": -0.13, "Mn": 0.11}], "moment_within_spheres_of_topmost_atoms_μB": [{"Fe": 2.86, "Mn": 3.07}, {"Fe": 2.87, "Mn": 3.92}], "their_moment_within_spheres_in_the_crystal_μB": [{"Fe": 2.67, "Mn": 3.16}, {"Fe": 2.67, "Mn": 3.16}]}, "ground_state": {"method": "r²SCAN", "program": "dft", "energy_above_hull_meV_per_atom": 30, "magnetic_order": "ferromagnetic"}, "run_times": {"this_property": ["The learned potential PET-OMat, first guess at the structure, which DFT may not use (4 atoms): 5 s on 4 vCPUs (AMD EPYC).", "The learned potential PET-OMat, screening and relaxations of candidate slabs, 3 runs (at most 96 atoms): from 17 s (1 face) to 67 s (13 faces) on 16 vCPUs (Intel Xeon), summing to 1.8 min.", "r²SCAN relaxation in a fixed cell, 3 runs (spin-polarised, cell with vacuum): from 34 s (12 atoms, 121 k-points, 5 steps) to 36 s (20 atoms, 64 k-points, 5 steps) on 16 vCPUs (Intel Xeon), summing to 1.7 min.", "r²SCAN single point, 3 runs (spin-polarised, cell with vacuum): from 25 s (12 atoms, 256 k-points) to 47 s (20 atoms, 121 k-points) on 16 vCPUs (Intel Xeon), summing to 1.9 min.", "r²SCAN single point, 3 runs (4 atoms, spin-polarised): from 22 s (4,352 k-points) to 2.0 min (3,751 k-points) on 4 vCPUs, summing to 3.0 min.", "Together these used 98 vCPU-minutes.", "These runs were for 3 cuts of its faces together."]}}